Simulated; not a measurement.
{"formula": "Dy3Ga5O12", "space_group": "Ia-3d", "property": "the electronic and static permittivities, Born charges and optical vibrations at Γ", "method": {"name": "the dielectric response, starting from the crystal as relaxed in r²SCANh", "program": "our DFT code", "run_in": "r²SCANh", "as_run": ["Our DFT code calculated the response to a field and the vibrations at Γ by perturbation theory in r²SCANh, for the relaxed crystal. The force constants come from a coarser k-mesh than usual, and are corrected by the change that r²SCAN shows between the two."], "by_quantity": ["birefringence: r²SCANh, of the electrons alone, at long wavelengths; in size", "refractive index: r²SCANh, of the electrons alone, at long wavelengths"], "in_general": "Perturbation theory gives the electronic permittivity and, except in most magnets, the Born charges. Where it can't take the ground state's functional, another stands in. Harmonic vibrations give the ions' part. Against measurements, r²SCAN's electronic permittivity was typically 5% off (HSE06's 2%), at worst 31% high or 66% low, and the top frequency 3%. Across 120 crystals, r²SCAN's static permittivity was typically 4% off below 20, and 21% above. Our DFT code gives the electrons' response and force constants. A repeat uses VASP. Our own scripts take slopes where runs give only forces or Berry phases, impose symmetry and sum rules, find the modes, and apply Gonze and Lee's formulas.", "caveats": ["Our PAW files hold the 4f electrons of Dy in the core, as those of a trivalent ion, so its 4f moments and levels are left out unless a method treats that shell by name."]}, "notes": ["Our DFT code calculated the response to a field and the vibrations at Γ by perturbation theory in r²SCANh, for the relaxed crystal. The force constants come from a coarser k-mesh than usual, and are corrected by the change that r²SCAN shows between the two."], "values": {"electronic_permittivity": 3.7, "static_permittivity": 12.2, "refractive_index": 1.923, "birefringence": 0, "lowest_optical_vibration_at_Γ_in_cm⁻¹": 86, "highest_vibration_at_Γ_without_the_longitudinal_shift_in_cm⁻¹": 764, "highest_vibration_at_Γ_with_the_longitudinal_shift_in_cm⁻¹": 764}, "structure": {"cell": {"a": 12.237}, "sites": [["Dy", "24c", 0.125, 0, 0.25], ["Ga", "16a", 0, 0, 0], ["Ga", "24d", 0.375, 0, 0.25], ["O", "96h", 0.0277, 0.0555, 0.6499]], "relaxed_in": "r²SCANh", "starting_structure": "a measured one from the Crystallography Open Database"}, "notes_on_the_results": {"notes": ["Electronic permittivity ε∞, with the ions held: 3.70. Well below the gap and above the vibrations, the mean gives a refractive index of 1.923.", "Born charges in e, as means over directions: Dy +3.79, Ga1 +3.33, Ga2 +2.78 (principal values +2.60, +2.60 and +3.13), O −2.20 (principal values −2.51, −2.09 and −2.00).", "Static permittivity, with the ions free and the cell held: 12.2. Of the 8.54 that the ions add to the mean, 3.26 comes from the vibration at 315 cm⁻¹ (kinetic energy 73% O and 19% Ga), 1.37 from that at 372 cm⁻¹ (74% O and 26% Ga) and 0.76 from that at 380 cm⁻¹ (74% O and 26% Ga). The lowest vibration that adds 0.1 or more is at 110 cm⁻¹ (62% Ga, 23% Dy and 15% O), and adds 0.70. The polar vibrations' mean frequency, weighted by what each adds and taken over inverse squares, is 235 cm⁻¹.", "Optical vibrations at Γ, without the longitudinal shift, run from 86 to 764 cm⁻¹, and number 237. The lowest one's kinetic energy is 82% Dy and 11% Ga, and the highest one's 100% O. With the field that a long polar wave brings, the polar vibrations reach 728 cm⁻¹ at most, so the highest frequency is still the 764 of one that isn't polar."]}, "run_times": {"this_calculation": ["Our DFT code, r²SCANh DFPT Γ-point phonons with their ground state (80 atoms, 2×2×2 k-mesh): 8.4 h on 32 vCPUs (Intel Xeon).", "Our DFT code, r²SCAN DFPT Γ-point phonons with their ground state, 2 runs (80 atoms): 23 min (2×2×2 k-mesh) and 36 min (3×3×3 k-mesh) on 16 vCPUs.", "Our DFT code, r²SCANh single point (80 atoms, 2×2×2 k-mesh): 5.7 min on 16 vCPUs (AMD EPYC).", "Our DFT code, r²SCANh DFPT permittivity and Born charges with their ground state (80 atoms, 2×2×2 k-mesh): 16 min on 32 vCPUs (Intel Xeon).", "Together these used 294 vCPU-hours."]}}